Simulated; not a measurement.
{"formula": "CsSb2F7", "space_group": "C2/c", "property": "relaxed structure and formation energy", "method": {"name": "r²SCAN", "program": "dft", "known_error": "On oxides and halides in our tests, it missed measured formation enthalpies by 0.07 eV per atom and volumes by 1% on average. Its competing phases and elements may have used one too. Put on one zero, their energies agreed within 0.13 meV per atom in nine of ten, but about one magnetic run in fifty ended in another state."}, "notes": ["The values with spin–orbit coupling rest on a further run, with no atom moved. All the others leave it out.", "The hull is built from a list of measured and predicted phases of these elements, in the same method. Most of those were relaxed by a learned potential and then loosely by DFT, which in a few left the potential's cell as it was.", "A label such as F1 counts that element's sites, in the structure's order.", "The formation energy is relative to bcc Cs, rhombohedral Sb and F₂ molecules.", "The gap of a halide in r²SCAN is typically 25 to 35% too narrow, by our tests."], "caution": "Some of these results are doubtful; see the notes after them.", "values": {"formation_energy_eV_per_atom": -2.639, "energy_above_hull_meV_per_atom": 20, "cohesive_energy_eV_per_atom": 3.83, "band_gap_eV": 4.91, "gap_is_direct": false, "least_direct_gap_eV": 5.06, "density_g_per_cm3": 4.5, "volume_Å3_per_atom": 18.82, "magnetic_order": "none", "formation_energy_with_spin_orbit_eV_per_atom": -2.631, "band_gap_with_spin_orbit_eV": 4.85, "least_direct_gap_with_spin_orbit_eV": 5.02, "dimensions_of_bonding": 3, "is_polar": false, "nearest_neighbours_Å": {"Sb–F": 1.94, "Cs–F": 3.02}, "neighbours": {"Cs": "12 F at 3.02 to 3.33 Å [distorted CsF₁₂ anticuboctahedron]", "Sb": "4 F at 1.94 to 2.22 Å [SbF₄, all to one side, with angles of 79 to 155°]", "F1": "2 Sb at 2.22 Å (180° apart)", "F2": "1 Sb at 1.99 Å and 3 Cs (1 at 3.02, 1 at 3.05 and 1 at 3.29 Å)", "F3": "1 Sb at 1.95 Å and 2 Cs at 3.23 and 3.27 Å", "F4": "1 Sb at 1.94 Å and 1 Cs at 3.33 Å"}, "lowest_mixture_of_other_formulas": [{"formula": "CsSb4F13", "space_group": "I-4", "share_of_atoms": 0.6, "formation_energy_eV_per_atom": -2.587, "structure_is_by_analogy": true}, {"formula": "CsSbF4", "space_group": "Pbam", "share_of_atoms": 0.4, "formation_energy_eV_per_atom": -2.746, "structure_is_from": "the Materials Project"}], "energy_above_that_mixture_meV_per_atom": 11}, "measured": ["Measured: volume 18.58 Å³/atom (diffraction).", "Measured: volume 18.57 Å³/atom (diffraction)."], "structure": {"cell": {"a": 19.683, "b": 5.411, "c": 7.11, "beta": 83.63}, "sites": [["Cs", "4e", 0, 0.7829, 0.25], ["Sb", "8f", 0.1656, 0.256, 0.2357], ["F", "4c", 0.25, 0.25, 0], ["F", "8f", 0.07, 0.3117, 0.3514], ["F", "8f", 0.1182, 0.1253, 1.0313], ["F", "8f", 0.1606, 0.4064, 0.6473]], "relaxed_in": "r²SCAN", "before_relaxation": {"source": "a calculated one from the Materials Project", "space_group": "C2/c", "cell": {"a": 20.006, "b": 6.425, "c": 5.889, "beta": 91.55}, "sites": [["Cs", "4e", 0, 0.7322, 0.25], ["Sb", "8f", 0.1659, 0.2452, 0.2377], ["F", "4c", 0.25, 0.25, 0], ["F", "8f", 0.0688, 0.2737, 0.2937], ["F", "8f", 0.1285, 0.0944, 0.9716], ["F", "8f", 0.152, 0.4837, 0.5927]]}}, "notes_on_the_results": {"notes": ["DFT reaches this structure both by itself and after a learned potential has taken the relaxation's first steps. No distortion of lower symmetry was looked for, except any that an order of spins or orbitals brings, so the crystal may be unstable against one.", "The crystal's relaxation moved far from the starting structure.", "Through its 4 F, Sb shares a corner with 1 Sb (Sb–F–Sb 180°). That count leaves out Cs.", "The crystal lies 20 meV per atom above another structure of this formula, a measured one (COD 4343796) in space group C2/c too but with its atoms arranged differently. That structure has a formation energy of −2.660 eV per atom and 18.3 Å³ per atom, and is listed with 20 atoms in its primitive cell. On its own mesh of k-points, that structure's gap is 4.8 eV in r²SCAN.", "No moments survive from a start with parallel spins.", "The band gap is indirect, from the zone-boundary point k = (1, 0, 0) to a point near k = (0.78, 0.44, −0.39). The least direct gap lies at a point near k = (0.78, 0.41, −0.33). Here k is in the reciprocal axes of the conventional cell."]}, "run_times": {"relaxation_and_ground_state": ["The learned potential PET-MAD, first guess at the structure, which DFT may not use (20 atoms): 16 s on 4 vCPUs (Intel Xeon).", "r²SCAN single point, 3 runs (20 atoms): from 8 s (25 k-points) to 23 s (30 k-points, spin-polarised) on 4 vCPUs (AMD EPYC), summing to 51 s.", "r²SCAN single point (20 atoms, 120 k-points): 12 s on 16 vCPUs (AMD EPYC).", "r²SCAN relaxation, 3 runs (20 atoms): from 6 s (25 k-points, 2 steps) to 15 s (18 k-points, 12 steps) on 16 vCPUs (AMD EPYC), summing to 33 s.", "r²SCAN single point with band energies, 2 runs (20 atoms, 30 k-points): 14 s (bands at 39 k-points) and 16 s (bands at 79 k-points) on 16 vCPUs (AMD EPYC).", "r²SCAN+SOC single point with band energies (20 atoms, 25 k-points, bands at 13 k-points): 22 s on 16 vCPUs (AMD EPYC).", "Together these used 30 vCPU-minutes."]}}